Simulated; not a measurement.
{"formula": "MgPtAgZn", "space_group": "F-43m", "property": "optical response and colour of a metal", "method": {"name": "r²SCAN", "program": "dft", "known_error": "In our tests on 21 metals, its reflectance near 633 nm missed the measured one by 4 percentage points in the median, but by 19 to 28 in copper, TiN and AuAl₂, and in an earlier test by 38 in VN."}, "notes": ["The spectrum is that of independent particles, without local fields or spin–orbit coupling. The free electrons' damping isn't calculated, but taken as 0.1 eV. The transitions between bands are smeared by 0.1 eV, and their lifetimes, which would smooth peaks and dips, are left out.", "A reflectance is a flat surface's at normal incidence, and the colour is that of its mirror reflection in daylight. They and ε are means over polarisations. The film is free-standing and has that mean ε, and the sunlight is AM1.5G. The sphere is far smaller than the wavelength, and a value for a range is a mean over photon energy. The dip is the lowest clear local minimum from 390 to 750 nm, and its place is only rough.", "r²SCAN puts the filled d bands of Ag too high, so any transitions from them begin too low, in a true metal by some tenths of an eV.", "The lowest plasmon is taken as the first energy at which ε₁ rises through zero with an ε₂ under 2, or under 5 if that zero is sharp. The strongest peak of energy loss can lie far higher. Over 8 eV ε₁ often grazes zero, so the plasmon can be many eV wide, and another zero could have counted. Its energy hasn't been tested against measurement."], "structure": {"cell": {"a": 6.288}, "sites": [["Mg", "4a", 0, 0, 0], ["Pt", "4c", 0.25, 0.25, 0.25], ["Ag", "4d", 0.75, 0.75, 0.75], ["Zn", "4b", 0.5, 0.5, 0.5]], "relaxed_in": "r²SCAN", "starting_structure": "a calculated one from the Open Quantum Materials Database"}, "values": {"unscreened_plasma_energy_of_free_electrons_eV": 8.09, "lowest_plasmon_eV": 12.15, "interband_onset_eV": null, "reflectance_percent": {"450 nm": 41, "550 nm": 79, "633 nm": 90, "650 nm": 90}, "permittivity_at_633_nm": {"ε1": -15, "ε2": 3.7}, "dip_in_reflectance": {"wavelength_nm": 420, "reflectance_percent": 37}, "interband_ε2": {"0.5 eV": 34, "0.75 eV": 66, "1 eV": 24, "1.25 eV": 12, "1.5 eV": 6.5, "2 eV": 2.7, "3 eV": 6.8, "5 eV": 3.8}, "plasmonic_quality_−ε1/ε2_at_633_nm": 4.2, "colour_CIELAB": {"L*": 91, "a*": -1, "b*": 31, "C*": 31}, "sunlight_absorbed_by_an_opaque_piece_percent": 19, "daylight_through_a_10_nm_film_percent": 56, "absorption_of_a_small_sphere_in_water_um2_per_um3": {"400 to 700 nm": 33, "700 to 1350 nm": 1.2}, "mean_interband_ε2_from_800_to_2500_nm": 30}, "ground_state": {"method": "r²SCAN", "program": "dft", "energy_above_hull_meV_per_atom": 44, "magnetic_order": "none"}, "notes_on_the_results": {"notes": ["The mean ε₁ first rises through zero at 3.04 eV, but with an ε₂ of 7.3 that is too damped to count as a plasmon. The lowest zero that is sharp, or has little loss, is the plasmon at 12.15 eV.", "Up to 8 eV, the mean ε₂ of the transitions between bands has local peaks of 68 at 0.7 eV and 11 at 3.4 eV. It is already over 1 at 0.3 eV, the lowest energy that is looked at, so no onset is given. A clear window, in which it stays under 1 just above the plasmon, is looked for only where the plasmon lies under 5 eV.", "Between 0.5 and 5 eV, a small sphere of it in water absorbs with its most prominent peak at 2.53 eV, where its cross-section for each volume is 60 μm² per μm³ and ε is −4.1 + 4.5i. By 5 eV that cross-section has risen further, to 98. The sphere's plasmon needs ε₁ near −3.5 and a small ε₂."]}, "run_times": {"this_property": ["r²SCAN single point with independent-particle optics (4 atoms, 1,024 k-points, 56 bands, k·p interpolation between the k-points): 22 s on 4 vCPUs (AMD EPYC)."]}}